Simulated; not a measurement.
{"formula": "C16H9F4IN4O", "space_group": "P-1", "property": "relaxed structure and formation energy", "method": {"name": "r²SCAN+rVV10", "program": "dft", "known_error": "On molecular and organic crystals with hydrogen in our tests, none with a Hubbard U, it put 14 formation energies 0.1 eV per atom below their measured enthalpies, and made volumes 5% too small, on average. Its competing phases and elements may have used any of our builds. Put on one zero, their energies agreed within 0.13 meV per atom in nine of ten, but about one magnetic run in fifty ended in another state."}, "notes": ["The values with spin–orbit coupling rest on a further run, with no atom moved. All the others leave it out.", "The hull is built from a list of measured and predicted phases of these elements, in the same method. Most of those were relaxed by a learned potential and then loosely by DFT, which in a few left the potential's cell as it was.", "The formation energy leaves out zero-point energy, which matters with so much hydrogen.", "The cohesive energy is relative to free atoms, and not to free molecules.", "An organic compound can lie far above the hull and still keep, since its bonds change only over high barriers.", "The groups are judged by their atoms' distances, and leave out bonds to metals.", "A label such as C1 counts that element's sites, in the structure's order.", "The formation energy is relative to graphite, H₂ molecules, O₂ molecules, N₂ molecules, solid I₂ and F₂ molecules.", "Our list of phases has no other structure of this formula, so none was compared."], "caution": "Some of these results are doubtful; see the notes after them.", "values": {"formation_energy_eV_per_atom": -0.19, "energy_above_hull_meV_per_atom": 389, "cohesive_energy_eV_per_atom": 5.09, "band_gap_eV": 1.44, "gap_is_direct": true, "least_direct_gap_eV": 1.44, "density_g_per_cm3": 2.07, "volume_Å3_per_atom": 10.9, "magnetic_order": "none", "formation_energy_with_spin_orbit_eV_per_atom": -0.189, "band_gap_with_spin_orbit_eV": 1.41, "least_direct_gap_with_spin_orbit_eV": 1.41, "covalent_groups_of_non_metals_per_formula_unit": {"C6HF4IO": 1, "C10H8N4": 1}, "dimensions_of_bonding": 0, "is_polar": false, "nearest_neighbours_Å": {"H–O": 1.03, "C–H": 1.08, "N–N": 1.25, "C–N": 1.33, "C–O": 1.33, "C–F": 1.34, "C–C": 1.38, "C–I": 2.09}, "neighbours": {"C1, C6, C11 and C15": "1 F at 1.34 to 1.35 Å and 2 C at 1.38 to 1.40 Å", "C2, C8, C9 and C13": "1 H at 1.08 to 1.09 Å, 1 N at 1.33 to 1.34 Å and 1 C at 1.38 to 1.39 Å (N–C–C 122 to 123°)", "C3, C5, C12 and C14": "1 H at 1.08 Å and 2 C at 1.38 to 1.40 Å (C–C–C 118 to 119°)", "C4 and C16": "2 C at 1.39 to 1.40 Å and 1 N at 1.41 Å", "C7": "2 C at 1.39 Å (117° apart) and 1 I at 2.09 Å", "C10": "1 O at 1.33 Å and 2 C at 1.40 Å", "H1, H2, H3, H4, H5, H6, H7 and H8": "1 C at 1.08 to 1.09 Å", "H9": "1 O at 1.03 Å, facing 1 N at 1.58 Å (O–H···N 159°)", "O": "1 H at 1.03 Å and 1 C at 1.33 Å", "N1 and N3": "2 C at 1.33 to 1.34 Å (118 to 119° apart)", "N2 and N4": "1 N at 1.25 Å and 1 C at 1.41 Å (N–N–C 114°)", "I": "1 C at 2.09 Å", "F1, F2, F3 and F4": "1 C at 1.34 to 1.35 Å"}, "lowest_mixture_of_other_formulas": [{"formula": "C", "share_of_atoms": 0.443}, {"formula": "NH4HF2", "space_group": "Pmna", "share_of_atoms": 0.305, "formation_energy_eV_per_atom": -1.183, "structure_is_from": "the Materials Project"}, {"formula": "NH4(HF)3F", "space_group": "R3c", "share_of_atoms": 0.114, "formation_energy_eV_per_atom": -1.365, "structure_is_from": "the Materials Project"}, {"formula": "N2", "space_group": "P4_2/mnm", "share_of_atoms": 0.067, "formation_energy_eV_per_atom": -0.047, "structure_is_from": "the Materials Project"}, {"formula": "CO2", "space_group": "Pa-3", "share_of_atoms": 0.043, "formation_energy_eV_per_atom": -1.384, "structure_is_from": "the Materials Project"}, {"formula": "I2", "share_of_atoms": 0.029}], "energy_above_that_mixture_meV_per_atom": 389}, "structure": {"cell": {"a": 6.005, "b": 9.703, "c": 13.557, "alpha": 81.12, "beta": 87.23, "gamma": 78}, "sites": [["C", "2i", 0.0467, 0.4489, 0.2807], ["C", "2i", 0.0629, 0.7115, 0.0321], ["C", "2i", 0.095, 0.9397, 0.1231], ["C", "2i", 0.1001, 0.1184, 0.8613], ["C", "2i", 0.1166, 0.2343, 0.9076], ["C", "2i", 0.1205, 0.3573, 0.212], ["C", "2i", 0.168, 0.5497, 0.2983], ["C", "2i", 0.2066, 0.0536, 0.4006], ["C", "2i", 0.2641, 0.8782, 0.0615], ["C", "2i", 0.3216, 0.3611, 0.156], ["C", "2i", 0.3654, 0.5563, 0.2417], ["C", "2i", 0.3737, 0.9985, 0.3352], ["C", "2i", 0.4061, 0.2181, 0.4341], ["C", "2i", 0.4166, 0.8292, 0.6296], ["C", "2i", 0.4397, 0.4653, 0.1722], ["C", "2i", 0.4346, 0.9403, 0.6808], ["H", "2i", 0.0568, 0.6222, -0.006], ["H", "2i", 0.055, 0.0086, 0.4146], ["H", "2i", 0.1109, 0.0316, 0.1562], ["H", "2i", 0.266, 0.281, 0.8962], ["H", "2i", 0.268, 0.7813, 0.64], ["H", "2i", 0.3591, 0.9085, 0.2996], ["H", "2i", 0.419, 0.9192, 0.0471], ["H", "2i", 0.4136, 0.3042, 0.4757], ["H", "2i", 0.4613, 0.7268, 0.9448], ["O", "2i", 0.3859, 0.2683, 0.0928], ["N", "2i", 0.2205, 0.1613, 0.4494], ["N", "2i", 0.2475, 0.9897, 0.742], ["N", "2i", 0.2497, 0.7667, 0.0164], ["N", "2i", 0.291, 0.0641, 0.8034], ["I", "2i", 0.0472, 0.6837, 0.4046], ["F", "2i", -0.0011, 0.2598, 0.2001], ["F", "2i", 0.1461, 0.5639, 0.6683], ["F", "2i", 0.3707, 0.5217, 0.8828], ["F", "2i", 0.4877, 0.6541, 0.2516]], "relaxed_in": "r²SCAN+rVV10", "before_relaxation": {"source": "a measured one from the Crystallography Open Database", "space_group": "P-1", "cell": {"a": 6.152, "b": 9.82, "c": 13.744, "alpha": 81.56, "beta": 85.93, "gamma": 78.34}, "sites": [["C", "2i", 0.0502, 0.4466, 0.2805], ["C", "2i", 0.0673, 0.7142, 0.0332], ["C", "2i", 0.0906, 0.9399, 0.1243], ["C", "2i", 0.0982, 0.1194, 0.8605], ["C", "2i", 0.1116, 0.233, 0.9065], ["C", "2i", 0.1242, 0.356, 0.2129], ["C", "2i", 0.1679, 0.5474, 0.2975], ["C", "2i", 0.2092, 0.0514, 0.4008], ["C", "2i", 0.2598, 0.8802, 0.0632], ["C", "2i", 0.3213, 0.3604, 0.1561], ["C", "2i", 0.3616, 0.5524, 0.2416], ["C", "2i", 0.3757, 0.9978, 0.3354], ["C", "2i", 0.4032, 0.2132, 0.4346], ["C", "2i", 0.4212, 0.8338, 0.6292], ["C", "2i", 0.4353, 0.4637, 0.1734], ["C", "2i", 0.4375, 0.9426, 0.6794], ["H", "2i", 0.0594, 0.6356, 0.0016], ["H", "2i", 0.0806, 0.0106, 0.4113], ["H", "2i", 0.1026, 0.0186, 0.1549], ["H", "2i", 0.2399, 0.2742, 0.8971], ["H", "2i", 0.2934, 0.792, 0.6379], ["H", "2i", 0.3617, 0.9223, 0.3018], ["H", "2i", 0.3899, 0.9196, 0.0528], ["H", "2i", 0.4136, 0.2885, 0.4691], ["H", "2i", 0.4905, 0.7225, 0.9331], ["O", "2i", 0.384, 0.2688, 0.0924], ["N", "2i", 0.2203, 0.1576, 0.4498], ["N", "2i", 0.2498, 0.9909, 0.7422], ["N", "2i", 0.2507, 0.7701, 0.0179], ["N", "2i", 0.2887, 0.0685, 0.8001], ["I", "2i", 0.0484, 0.6811, 0.4027], ["F", "2i", 0.0044, 0.2599, 0.2011], ["F", "2i", 0.1408, 0.5654, 0.6681], ["F", "2i", 0.3748, 0.5249, 0.8816], ["F", "2i", 0.4841, 0.6498, 0.2515]]}}, "measured": ["Measured at 120 K: a = 6.152 Å, b = 9.820 Å, c = 13.744 Å, α = 81.56°, β = 85.93° and γ = 78.34° (CrystEngComm, 2013; COD 7209548). The relaxed volume is 5.0% smaller. In the measured cell, the relaxed fractional coordinates put every atom but H within 0.06 Å of its measured place, and every H within 0.24 Å. A measured place of H is often rough, above all where it was found with X-rays, which hardly see H and put it too near the atom that it is bonded to."], "notes_on_the_results": {"notes": ["DFT reaches this structure both by itself and after a learned potential has taken the relaxation's first steps. No distortion of lower symmetry was looked for, except any that an order of spins or orbitals brings, so the crystal may be unstable against one.", "Its volume ends 5% smaller than in the measured structure from which it began. The calculation leaves out thermal and zero-point expansion.", "The strongest bonds, judged by their lengths, form separate C₁₀H₈N₄ and C₆HOIF₄ groups, and the shortest contact between those is H–N at 1.58 Å. Between atoms other than H it is O–N at 2.57 Å.", "No moments survive from a start with parallel spins.", "The band gap is direct, at the zone-boundary point k = (0, 0.5, 0). The conduction bands are as low at Γ, to within 0.01 eV. Here k is in the reciprocal axes of the conventional cell.", "In our tests on crystals of molecules, so narrow a gap in r²SCAN+rVV10 was typically 25 to 40% narrower than HSE06's, which may itself be too narrow."]}, "run_times": {"relaxation_and_ground_state": ["The learned potential PET-MAD, first guess at the structure, which DFT may not use (70 atoms): 38 s on 4 vCPUs (Intel Xeon).", "r²SCAN+rVV10 single point, 3 runs (70 atoms, 12 k-points): from 13 s to 24 s (spin-polarised) on 16 vCPUs (Intel Xeon), summing to 56 s.", "r²SCAN+rVV10 relaxation, 5 runs (70 atoms): from 21 s (18 k-points, 2 steps) to 65 s (12 k-points, 16 steps) on 16 vCPUs (Intel Xeon), summing to 3.3 min.", "r²SCAN+rVV10 single point with band energies, 2 runs (70 atoms, 18 k-points): 14 s (bands at 14 k-points) and 23 s (bands at 89 k-points) on 16 vCPUs.", "r²SCAN+rVV10+SOC single point with band energies (70 atoms, 12 k-points, bands at 12 k-points): 40 s on 16 vCPUs (Intel Xeon).", "Together these used 91 vCPU-minutes."]}}